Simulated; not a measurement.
{"formula": "La4Te3", "space_group": "I-43d", "property": "band gap", "method": {"name": "HSE06, without phonons or spin–orbit coupling, but for the values that name the coupling", "program": "dft", "known_error": "In our tests HSE06 closed several narrow gaps, of up to 0.3 eV, and an optical one of 0.75 eV. A zero can also be false where the real crystal has a lower symmetry."}, "notes": ["The calculation keeps the crystal's symmetry, so it could miss a gap that needs orbitals or charges to order, or atoms to pair."], "structure": {"cell": {"a": 9.591}, "sites": [["La", "16c", 0.0713, 0.0713, 0.0713], ["Te", "12a", 0.375, 0, 0.25]], "relaxed_in": "r²SCAN+rVV10", "starting_structure": "a calculated one from the Alexandria database"}, "values": {"band_gap_eV": 0.0, "band_gap_with_spin_orbit_eV": 0.0}, "ground_state": {"method": "r²SCAN+rVV10", "program": "dft", "energy_above_hull_meV_per_atom": 31, "band_gap_eV": 0.0, "band_gap_with_spin_orbit_eV": 0.0, "magnetic_order": "none"}, "notes_on_the_results": {"notes": ["When HSE06 is made self-consistent with spin–orbit coupling, any gap is still under 0.05 eV."]}, "run_times": {"this_property": ["HSE06 single point with band energies (14 atoms, 32 k-points, bands at 3 k-points): 2.8 min on 16 vCPUs (AMD EPYC).", "HSE06+SOC single point with band energies (14 atoms, 32 k-points, bands at 1 k-point): 4.2 min on 32 vCPUs (AMD EPYC).", "Together these used 3.0 vCPU-hours."]}}